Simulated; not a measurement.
{"formula": "K2Ru(SO4)2·6H2O", "space_group": "P2_1/c", "property": "vacancy", "of": {"defect": "Ru vacancy", "charge": 0}, "method": {"name": "r²SCAN supercell, relaxed in a fixed cell", "program": "dft", "known_error": "In 25 pure metals the vacancy's energy was 0.3 eV from the measured one on average and up to 1.1 eV off, and five vacancies other than O's in compounds with a gap were 0.2 to 1.1 eV too low; no alloy or metallic compound was checked, and of magnetic compounds only two oxides, whose O vacancies were 0.3 and 0.9 eV too high."}, "notes": ["Only the neutral defect was calculated, though in a crystal with a gap a charged one may cost less.", "The remaining notes are on the crystal's structure and ground state.", "The gap in r²SCAN is typically 20 to 30% too narrow, by our tests."], "structure": {"cell": {"a": 6.142, "b": 12.257, "c": 8.863, "beta": 104.89}, "sites": [["K", "4e", 0.3531, 0.155, 0.6422], ["Ru", "2a", 0, 0, 0], ["H", "4e", 0.0026, 0.1918, 0.8623], ["H", "4e", 0.0683, 0.6028, 0.7692], ["H", "4e", 0.0951, 0.1222, 0.2569], ["H", "4e", 0.3237, 0.0871, 0.2209], ["H", "4e", 0.3314, 0.6478, 0.5283], ["H", "4e", 0.3514, 0.559, 0.4067], ["S", "4e", 0.2714, 0.6318, 0.0843], ["O", "4e", 0.041, 0.1186, 0.832], ["O", "4e", 0.0486, 0.6705, 0.1004], ["O", "4e", 0.1706, 0.1136, 0.1728], ["O", "4e", 0.2441, 0.57, 0.9375], ["O", "4e", 0.3173, 0.5688, 0.508], ["O", "4e", 0.379, 0.5599, 0.2173], ["O", "4e", 0.4217, 0.727, 0.085]], "relaxed_in": "r²SCAN", "starting_structure": "a calculated one from the Materials Project"}, "values": {"formation_energy_with_its_atom_put_in_its_element_eV": null, "element_as": null, "change_of_net_moment_muB": null}, "ground_state": {"method": "r²SCAN", "program": "dft", "energy_above_hull_meV_per_atom": 27, "magnetic_order": "none"}, "notes_on_the_results": {"notes": ["Its energy isn't settled. The electrons or holes that it frees crowd the bands of so small a supercell, which can make its energy far too high. In a supercell of 124 atoms that repeats every 9.4 Å, the calculation gave −2.91 eV for the vacancy, against hcp Ru (space group P6_3/mmc). That is after 2.66 eV was taken off, by an estimate, for electrons or holes that crowd the bands. A lone vacancy's energy in this crystal may be very different, so nothing here counts as a value. A learned potential (PET-OMat) gave DFT its first guess. Nine further starting structures for DFT had a new bond or two between the vacancy's anions, or one anion moved into the empty site. One of the first kind gave the lowest form, though those anions moved apart again."]}, "run_times": {"this_property": ["The learned potential PET-OMat, relaxations of a supercell with a vacancy (123 atoms, 1 defect position): 6.3 min on 16 vCPUs (AMD EPYC).", "r²SCAN relaxation in a fixed cell, 25 runs (6 k-points): from 34 s (123 atoms, spin-polarised, 5 steps) to 2.5 min (123 atoms, 20 steps) on 16 vCPUs, summing to 32 min.", "r²SCAN single point, 29 runs: from 8 s (62 atoms, 12 k-points) to 73 s (123 atoms, 6 k-points, spin-polarised) on 16 vCPUs, summing to 20 min.", "Together these used 16 vCPU-hours.", "Its runs, timed or not, include those on the perfect crystal, but not any shared ones behind its element's energy."]}}